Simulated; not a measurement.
{"formula": "GdPd3", "space_group": "Pm-3m", "property": "relaxed structure and ground state", "method": {"name": "PBEsol", "program": "dft", "in_general": "The crystal is relaxed with density functional theory in a plane-wave PAW code, using PBEsol, a GGA functional, with spin. DFT starts from a learned potential's guess (PET-MAD or PET-OMat) where that lies near the starting structure, and from the starting structure too where the guess goes far. A few collinear magnetic orders are tried wherever a moment survives, and the relaxation keeps the starting symmetry unless such an order lowers it. All this is at 0 K, for perfectly ordered crystals, without zero-point energy, spin–orbit coupling, a Hubbard U or long-range dispersion forces."}, "caution": "Some of these results are doubtful; see the notes after them.", "values": {"volume_Å3_per_atom": 16.9, "density_g_per_cm3": 11.71, "formation_energy_eV_per_atom": -0.847, "band_gap_eV": 0.0, "magnetic_order": "antiferromagnetic", "net_spin_moment_μB_per_formula_unit": 0.0, "largest_atomic_spin_moment_μB": 6.93}, "structure": {"cell": {"a": 4.073}, "sites": [["Gd", "1a", 0, 0, 0], ["Pd", "3c", 0, 0.5, 0.5]], "relaxed_in": "PBEsol", "starting_structure": "a measured one from the Crystallography Open Database", "before_relaxation": {"space_group": "Pm-3m", "cell": {"a": 4.08}, "sites": [["Gd", "1a", 0, 0, 0], ["Pd", "3c", 0, 0.5, 0.5]]}}, "measured": ["Measured at an unlisted temperature: a = 4.080 Å (Pramana, Journal of Physics 22, 329, 1984; COD 1522422). The relaxed volume is 0.5% smaller."], "notes_on_the_results": {"notes": ["Relaxed GdPd₃: space group Pm-3m, 4 atoms in the primitive cell, 16.90 Å³ per atom, 11.71 g/cm³", "Neighbours: Gd has 12 Pd at 2.88 Å [cuboctahedron]. Pd has 4 Gd at 2.88 Å and 8 Pd at 2.88 Å [cuboctahedron].", "Formation energy: −0.847 eV per atom, from hcp Gd (space group P6_3/mmc, antiferromagnetic in PBEsol, unlike the real metal) and fcc Pd (space group Fm-3m).", "Magnetism: undecided, since the lowest states are too close to rank with confidence. One has a net moment of 7.1 μB per formula unit, and the results here are for another, which is antiferromagnetic, with no net moment. Spins are opposed in all of the Gd–Gd pairs at 4.07 Å and in none at 5.76 Å. The spins form alternating (111) layers, 2.4 Å apart. The moments within atomic spheres, whose radii are about 0.4 of each atom's shortest bond and so grow with it, are Gd ±6.93 μB.", "This is the lowest state found from four collinear starts. On the structure relaxed from parallel spins, rougher runs with fewer k-points give the states these energies in meV per Gd, by the share of Gd–Gd pairs that are opposed: this order (all at 4.07 Å), −4.2; parallel, 0; 2/3 at 4.07 Å, +0.9; 1/3 at 4.07 Å, +1.3. With the full k-points, and relaxed only where that promised a gain, this state lies 2.7 meV per Gd below parallel spins. Relaxing this order promised next to no gain, so its structure is the one to which the parallel start relaxed.", "Band gap (PBEsol): none, so it is a metal. The density of states at the Fermi level, averaged over about 0.1 eV, is 0.43 per eV per atom."]}, "run_times": {"this_calculation": ["PBEsol single point, 7 runs (spin-polarised): from 4 s (4 atoms, 128 k-points) to 32 s (8 atoms, 12×12×12 k-mesh) on 4 vCPUs (AMD EPYC), summing to 63 s.", "PBEsol relaxation (4 atoms, 9×9×9 k-mesh, spin-polarised, 5 steps): 7 s on 4 vCPUs (AMD EPYC).", "PBEsol relaxation (4 atoms, 3,456 k-points, spin-polarised, 4 steps): 5 s on 16 vCPUs (AMD EPYC).", "PBEsol single point with band energies (8 atoms, 12×12×12 k-mesh, bands at 72 k-points, spin-polarised): 34 s on 4 vCPUs (AMD EPYC).", "Together these used 8.3 vCPU-minutes."]}}